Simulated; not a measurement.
{"formula": "Zr2Al3", "space_group": "P4/m", "property": "electric field gradients and quadrupole couplings", "method": {"name": "r²SCAN", "program": "dft", "known_error": "In our tests on 74 crystals, 83 quadrupole couplings of various elements lay typically 10% from the measured ones, and within 25% four times in five, though small ones can be far off."}, "notes": ["The gradients are for atoms at rest. Vzz is the tensor's principal value of largest size. A coupling is the size of eQVzz/h, for the isotope's tabulated quadrupole moment Q (Stone, IAEA, INDC(NDS)-0833, 2021). A site's number counts its element's sites in the structure's order."], "caution": "Some of these results are doubtful; see the notes after them.", "structure": {"cell": {"a": 6.651, "c": 4.198}, "sites": [["Zr", "4j", 0.1952, 0.3744, 0], ["Al", "1a", 0, 0, 0], ["Al", "1d", 0.5, 0.5, 0.5], ["Al", "4k", 0.0992, 0.6924, 0.5]], "relaxed_in": "r²SCAN", "starting_structure": "a calculated one from the Open Quantum Materials Database"}, "values": {"sites": {"Zr": {"Vzz_1e21_V_per_m2": -4.15, "asymmetry": 0.74, "isotope": "91Zr", "quadrupole_coupling_size_MHz": 17.7, "highest_NQR_line_MHz": 4.88}, "Al1": {"Vzz_1e21_V_per_m2": 3.11, "asymmetry": 0.0, "Vzz_axis": "along c", "isotope": "27Al", "quadrupole_coupling_size_MHz": 11.0, "highest_NQR_line_MHz": 3.31}, "Al2": {"Vzz_1e21_V_per_m2": -2.53, "asymmetry": 0.0, "Vzz_axis": "along c", "isotope": "27Al", "quadrupole_coupling_size_MHz": 8.97, "highest_NQR_line_MHz": 2.69}, "Al3": {"Vzz_1e21_V_per_m2": 2.28, "asymmetry": 0.95, "Vzz_axis": "at right angles to c", "isotope": "27Al", "quadrupole_coupling_size_MHz": 8.09, "highest_NQR_line_MHz": 2.16}}}, "ground_state": {"method": "r²SCAN", "program": "dft", "energy_above_hull_meV_per_atom": 61, "magnetic_order": "none"}, "notes_on_the_results": {"notes": ["By Löwdin's projections, Al1's p orbital along the axis of Vzz holds 0.59 electrons, and the two across it 0.76 each on average; Al2's p orbital along the axis of Vzz holds 0.92 electrons, and the two across it 0.72 each on average; Al3's p orbital along the axis of Vzz holds 0.67 electrons, and the two across it 0.81 each on average. These counts move charge from anions to cations, so they compare only between sites with like neighbours, and to about 0.03 electron. In our tests such counts followed large changes of a gradient, but not always those of about 10%.", "At Zr, a coarser mesh of k-points may change the gradient by up to a quarter, or by 0.04 × 10²¹ V/m² where it is small.", "Where the asymmetry is near 1, Vzz's sign and axis say little.", "The remaining notes are on the crystal's structure and ground state.", "Another structure of this formula, one from the Materials Project in space group Fdd2, lies 52 meV per atom below the crystal."]}, "run_times": {"this_property": ["r²SCAN single point with electric field gradients, 2 runs (10 atoms): 12 s (980 k-points) and 19 s (2,106 k-points) on 16 vCPUs (Intel Xeon).", "r²SCAN single point (10 atoms, 504 k-points): 24 s on 4 vCPUs (Intel Xeon).", "Together these used 9.9 vCPU-minutes."]}}